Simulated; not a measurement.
{"formula": "ScHf3Zn8", "space_group": "P3m1", "property": "a calculation that gave no result", "of": {"calculation": "magnetocrystalline anisotropy", "settings": {"functional": "r2SCAN", "self-consistent": false}}, "method": {"name": "magnetocrystalline anisotropy, for the crystal as relaxed in r²SCAN", "program": "dft"}, "notes": ["The remaining notes are on the crystal's structure and ground state.", "r²SCAN can give a metal moments that are too large, or that the real one lacks, and can choose the wrong order."], "caution": "The crystal's structure or ground state is in some doubt; see the notes after the results.", "structure": {"cell": {"a": 5.189, "c": 8.353}, "sites": [["Sc", "1a", 0, 0, 0], ["Hf", "1a", 0, 0, 0.3742], ["Hf", "1b", "1/3", "2/3", 0.5001], ["Hf", "1b", "1/3", "2/3", 0.8645], ["Zn", "1c", "2/3", "1/3", 0.4331], ["Zn", "1c", "2/3", "1/3", 0.9335], ["Zn", "3d", 0.495, 0.505, 0.1847], ["Zn", "3d", 0.8376, 0.1624, 0.684]], "relaxed_in": "r²SCAN", "starting_structure": "a calculated one from the Alexandria database"}, "ground_state": {"method": "r²SCAN", "program": "dft", "energy_above_hull_meV_per_atom": 26, "magnetic_order": "ferromagnetic", "kind_of_order_is_decided_in_this_method": false}, "notes_on_the_results": {"notes": ["The anisotropy is not settled, since the spins' response to spin–orbit coupling could not be solved.", "The remaining notes are on the crystal's structure and ground state.", "The magnetic order is undecided, since the lowest states are too close to rank with confidence."]}, "run_times": {"this_calculation": ["r²SCAN single point with force-theorem magnetic anisotropy, stopped by an error (12 atoms, 243 k-points, spin-polarised): 50 s on 16 vCPUs (AMD EPYC)."]}}